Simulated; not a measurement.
{"formula": "Co6AlGe", "space_group": "P4/mmm", "property": "Bader charges", "method": {"name": "r²SCAN, with Bader's analysis of the density", "program": "our DFT code", "known_error": "In our tests on over 100 crystals, our DFT code's and VASP's mean charges of an element differed by 0.01 e in the median, and by about 0.3 e at most, in perchlorates, where our DFT code's match a calculation with all the electrons."}, "notes": ["Sites are numbered by element in the order of the structure's list, and are given only where an element's atoms differ by 0.05 e or more.", "A Bader charge is not an oxidation state: in a salt it's usually smaller, and in an alloy it also counts how the atoms share the space.", "Our own script averages the atoms' charges, and gives any maximum of the density on a bond between two like atoms of a non-metal or metalloid to those atoms.", "Electrons between the atoms, as in an electride, count as an atom's unless the density has a maximum there.", "The remaining notes are on the crystal's structure and ground state.", "r²SCAN puts the magnetic metals Cr, Fe and Co too low in energy beside many of their compounds, so one that has been made can seem unstable, most of all where that element is among its competing phases.", "r²SCAN can give a metal moments that are too large, or that the real one lacks, and can choose the wrong order."], "values": {"mean_charges_e": {"Co": -0.29, "Al": 1.87, "Ge": -0.1}, "charges_of_unlike_sites_e": {"Co1": -0.59, "Co2": 0.0, "Co3": -0.29}, "mean_basin_volumes_Å3": {"Co": 12.2, "Al": 5.7, "Ge": 13.4}}, "structure": {"cell": {"a": 3.583, "c": 7.208}, "sites": [["Co", "1a", 0, 0, 0], ["Co", "1b", 0, 0, 0.5], ["Co", "4i", 0, 0.5, 0.2513], ["Al", "1c", 0.5, 0.5, 0], ["Ge", "1d", 0.5, 0.5, 0.5]], "relaxed_in": "r²SCAN", "starting_structure": "a guess, made by putting other elements into another crystal's structure, and relaxing or resizing it with learned potentials"}, "ground_state": {"method": "r²SCAN", "program": "our DFT code", "energy_above_hull_meV_per_atom": 111, "magnetic_order": "ferromagnetic"}, "run_times": {"this_property": ["Our DFT code, r²SCAN single point with Bader charges (8 atoms, 968 k-points, spin-polarised): 1.7 min on 4 vCPUs (AMD EPYC)."]}}